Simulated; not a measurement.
{"formula": "Ac3PaP2N8", "space_group": "P-3m1", "property": "electric field gradients and quadrupole couplings", "method": {"name": "r²SCAN", "program": "dft", "known_error": "In our tests on 74 crystals, 83 quadrupole couplings of various elements lay typically 10% from the measured ones, and within 25% four times in five, though small ones can be far off."}, "notes": ["The gradients are for atoms at rest. Vzz is the tensor's principal value of largest size. A coupling is the size of eQVzz/h, for the isotope's tabulated quadrupole moment Q (Stone, IAEA, INDC(NDS)-0833, 2021). A site's number counts its element's sites in the structure's order. The gradients are calculated with harder PAW data than usual, which can change the gradients at elements other than Pa by about a tenth.", "Spin–orbit coupling is left out, which can move the gradients at and beside Pa. In our tests it moved some heavy elements' by next to nothing, and Bi's in Bi₂Se₃ by over half.", "The remaining notes are on the crystal's structure and ground state.", "Few compounds of Pa have been made, so a missing competing phase is likelier than usual.", "The gap in r²SCAN is typically 20 to 30% too narrow, by our tests.", "With spin–orbit coupling a gap in r²SCAN is usually too narrow, so it needn't be nearer the real one than the gap without."], "values": {"sites": {"Ac1": {"Vzz_1e21_V_per_m2": -31.4, "asymmetry": 0.0}, "Ac2": {"Vzz_1e21_V_per_m2": -7.82, "asymmetry": 0.0}, "Pa": {"Vzz_1e21_V_per_m2": -18.7, "asymmetry": 0.0, "Vzz_axis": "along c"}, "P": {"Vzz_1e21_V_per_m2": -4.33, "asymmetry": 0.0}, "N1": {"Vzz_1e21_V_per_m2": 1.26, "asymmetry": 0.0, "isotope": "14N", "quadrupole_coupling_size_MHz": 0.622, "highest_NQR_line_MHz": 0.466}, "N2": {"Vzz_1e21_V_per_m2": 1.43, "asymmetry": 0.06, "isotope": "14N", "quadrupole_coupling_size_MHz": 0.707, "highest_NQR_line_MHz": 0.54}}}, "structure": {"cell": {"a": 5.752, "c": 7.31}, "sites": [["Ac", "1a", 0, 0, 0], ["Ac", "2d", "1/3", "2/3", 0.3181], ["Pa", "1b", 0, 0, 0.5], ["P", "2d", "1/3", "2/3", 0.7805], ["N", "2d", "1/3", "2/3", 0.9983], ["N", "6i", 0.1793, 0.8207, 0.6892]], "relaxed_in": "r²SCAN", "starting_structure": "a calculated one from the Alexandria database"}, "ground_state": {"method": "r²SCAN", "program": "dft", "energy_above_hull_meV_per_atom": 0, "magnetic_order": "none"}, "run_times": {"this_property": ["r²SCAN single point with electric field gradients (14 atoms, 240 k-points, 800 eV cutoff): 52 s on 4 vCPUs (Intel Xeon)."]}}